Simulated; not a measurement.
{"formula": "Zr3Co2RhGa3", "space_group": "P-62m", "property": "plasma frequency and Fermi velocity", "method": {"name": "r²SCAN", "program": "The DFT code and BoltzTraP2 26.3.1", "known_error": "In our tests on 28 metals, its plasma frequencies missed the measured ones by 13% in the median and were mostly too high, most of all in the magnets Fe and FeSn, at 1.7 and 2.6 times the measured."}, "notes": ["BoltzTraP2 interpolated the bands from 198 irreducible k-points. The sums over the Fermi surface are at 300 K, without spin–orbit coupling. The plasma frequency is Drude's, unscreened. All electrons are taken to have one mean free path λ, which isn't calculated. Correlations that make electrons heavier are left out.", "These are the figures of the magnetic order that is given, and can change much with that order.", "The remaining notes are on the crystal's structure and ground state.", "r²SCAN puts the magnetic metals Cr, Fe and Co too low in energy beside many of their compounds, so one that has been made can seem unstable, most of all where that element is among its competing phases.", "r²SCAN can give a metal moments that are too large, or that the real one lacks, and can choose the wrong order."], "structure": {"cell": {"a": 7.053, "c": 3.344}, "sites": [["Zr", "3f", 0.4022, 0, 0], ["Co", "2d", "1/3", "2/3", 0.5], ["Rh", "1a", 0, 0, 0], ["Ga", "3g", 0.7256, 0, 0.5]], "relaxed_in": "r²SCAN", "starting_structure": "a calculated one from the Open Quantum Materials Database"}, "values": {"plasma_frequency_eV": 2.78, "rms_fermi_velocity_1e5_m_per_s": 2.81, "resistivity_times_mean_free_path_1e-16_ohm_m2": 18.7, "lowest_plasma_frequency_eV": 2.33, "highest_plasma_frequency_eV": 3.52, "resistivity_times_mean_free_path_along_best_axis_1e-16_ohm_m2": 12.0, "resistivity_times_mean_free_path_along_worst_axis_1e-16_ohm_m2": 25.9}, "ground_state": {"method": "r²SCAN", "program": "dft", "energy_above_hull_meV_per_atom": 7, "magnetic_order": "antiferromagnetic"}, "notes_on_the_results": {"notes": ["The plasma frequency is 2.33 eV in the ab plane and 3.52 along c, with a root mean square of 2.78. On their own k-mesh, these sums have 0.60 states per eV and atom at the Fermi level.", "The resistivity times λ is 25.9 × 10⁻¹⁶ Ω m² in the ab plane and 12.0 along c, with a harmonic mean of 18.7."]}, "run_times": {"this_property": ["r²SCAN single point with band energies, 3 runs (9 atoms, 735 k-points, spin-polarised): from 22 s (bands at 72 k-points) to 37 s (bands at 320 k-points) on 16 vCPUs (AMD EPYC), summing to 88 s.", "BoltzTraP2, band interpolation and Boltzmann transport, 2 runs (9 atoms, 12 bands): 4 s (72 irreducible k-points) and 7 s (198 irreducible k-points) on 4 vCPUs (AMD EPYC).", "Together these used 24 vCPU-minutes."]}}